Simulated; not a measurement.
{"formula": "In4AsP3", "space_group": "P-43m", "property": "core-level binding energy in X-ray photoemission", "of": {"line": "In 3d5/2"}, "method": {"name": "HSE06 without the valence electrons' spin–orbit coupling, with a core electron taken out of one atom in a supercell of 32 atoms, and the valence electrons relaxed (ΔSCF)", "program": "dft", "known_error": "In our tests without moments, this calculation in HSE06 put 15 measured lines of elements past Ti too low by 0.4 to 2.8 eV, so only differences between one element's crystals should be set against measurements."}, "notes": ["The hole leaves the supercell charged. The DFT code adds 0.22 eV for its periodic images, with the electrons' permittivity of 10.3 that it gives in r²SCAN.", "Counted from the valence band's top, an energy tells as much of that top as of the atom's charge, and a spectrum that is counted from the Fermi level would lie higher.", "The energies are the calculation's own, with no measured line to set their scale. In the supercell, the DFT code's search for a lower state of the electrons was off. Satellites, vibrations and surfaces are left out."], "caution": "The crystal's structure or ground state is in some doubt; see the notes after the results.", "structure": {"cell": {"a": 5.934}, "sites": [["In", "4e", 0.2539, 0.2539, 0.2539], ["As", "1a", 0, 0, 0], ["P", "3c", 0, 0.5, 0.5]], "relaxed_in": "r²SCAN+rVV10", "starting_structure": "an ordered model of a disordered alloy, made by putting other elements into a structure from the Materials Project or the Crystallography Open Database and relaxing it with the learned potential PET-OMat"}, "values": {"binding_energy_from_the_valence_band_top_eV": 441.17, "counted_from": "the valence band's top"}, "ground_state": {"method": "r²SCAN+rVV10", "program": "dft", "energy_above_hull_meV_per_atom": 4, "magnetic_order": "none"}, "notes_on_the_results": {"notes": ["The same calculation in plain r²SCAN gives 443.76 eV. Part of that difference is the core's own, and alike in all of the element's crystals.", "The remaining notes are on the crystal's structure and ground state.", "At its size, the gap in r²SCAN+rVV10 is typically 20 to 40% too narrow, by our tests, and can be under half the real one."]}, "run_times": {"this_property": ["HSE06 single point (8 atoms, 32 k-points): 10 s on 16 vCPUs (AMD EPYC).", "r²SCAN DFPT permittivity and Born charges with their ground state (8 atoms, 256 k-points, 256-point k-mesh for the density and further k-points of its own for the field's response): 18 s on 16 vCPUs (AMD EPYC).", "pydefect, image-charge correction: 2 s on 4 vCPUs (AMD EPYC).", "HSE06 ΔSCF core-level binding energy from a ground state and a spin-polarised core-hole run (32 atoms, 2×2×2 k-mesh): 7.5 min on 16 vCPUs (AMD EPYC).", "r²SCAN+rVV10 single point (8 atoms, 32 k-points): 7 s on 4 vCPUs (AMD EPYC).", "r²SCAN single point (8 atoms, 32 k-points): 6 s on 4 vCPUs (AMD EPYC).", "r²SCAN ΔSCF core-level binding energy from a ground state and a spin-polarised core-hole run (32 atoms, 2×2×2 k-mesh): 24 s on 16 vCPUs (AMD EPYC).", "Together these used 2.3 vCPU-hours."]}}